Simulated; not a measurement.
{"formula": "LaAu2Ga3", "space_group": "C2/m", "property": "Mössbauer parameters", "of": {"nucleus": "197Au"}, "method": {"name": "r²SCAN", "program": "dft", "known_error": "Those of linear gold(I) were 11 to 38% too small, and those of square-planar gold(III) up to 1.9 mm/s off, most of all where the measured one is near zero."}, "notes": ["Spin–orbit coupling is left out, which can move the gradients at and beside Au. In our tests it moved some heavy elements' by next to nothing, and Bi's in Bi₂Se₃ by over half.", "Where the asymmetry is near 1, the signs and Vzz's axis say little.", "The line was fitted to shifts from −1.47 to +2.45 mm/s, so one outside that range may be further off."], "caution": "The crystal's structure or ground state is in some doubt; see the notes after the results.", "structure": {"cell": {"a": 15.771, "b": 4.431, "c": 7.746, "beta": 113.2}, "sites": [["La", "4i", 0.1469, 0, 0.0977], ["Au", "4i", 0.175, 0, 0.6433], ["Au", "4i", 0.4824, 0, 0.8101], ["Ga", "4i", 0.0074, 0, 0.3447], ["Ga", "4i", 0.3194, 0, 0.5504], ["Ga", "4i", 0.3583, 0, 0.2118]], "relaxed_in": "r²SCAN", "starting_structure": "a calculated one from the Alexandria database"}, "values": {"sites": {"Au1": {"isomer_shift_mm_per_s": null, "quadrupole_splitting_mm_per_s": 1.16, "Vzz_1e21_V_per_m2": 9.84, "asymmetry": 0.85, "Vzz_axis": "towards a neighbouring Ga"}, "Au2": {"isomer_shift_mm_per_s": null, "quadrupole_splitting_mm_per_s": 1.04, "Vzz_1e21_V_per_m2": 9.14, "asymmetry": 0.65, "Vzz_axis": "along c (towards a neighbouring Au)"}}}, "ground_state": {"method": "r²SCAN", "program": "dft", "energy_above_hull_meV_per_atom": 84, "magnetic_order": "none"}, "notes_on_the_results": {"notes": ["The parameters are for atoms at rest. Velocities are for the γ ray of 77.3 keV. The splitting has the sign of eQVzz, for the ground level's tabulated quadrupole moment Q of +547 mb (Stone, IAEA, INDC(NDS)-0833, 2021). A site's number counts its element's sites in the structure's order.", "At Au1 the isomer shift comes out as +3.44 mm/s.", "At Au2 the isomer shift comes out as +4.36 mm/s.", "By Löwdin's projections in the DFT code, Au1's d orbitals hold 9.53 electrons, and dxy + dx²−y² − (dxz + dyz)/2 − dz² is −0.06, with z along the axis of Vzz; Au2's d orbitals hold 9.55 electrons, and dxy + dx²−y² − (dxz + dyz)/2 − dz² is −0.07, with z along the axis of Vzz. These counts move charge from anions to cations, so they compare only between sites with like neighbours, and to about 0.03 electron. A positive imbalance makes Vzz more positive, but uneven p orbitals, which aren't counted, often outweigh it.", "The isomer shift is against a source in Pt, from the density at the nucleus by a straight line that is fitted to the measured shifts of 12 sites. It misses those by nearly a fifth of their range, so the shift isn't given as a value.", "The remaining notes are on the crystal's structure and ground state.", "The crystal's relaxation moved far from the starting structure."]}, "run_times": {"this_property": ["r²SCAN single point with electric field gradients (12 atoms, 784 k-points): 82 s on 16 vCPUs (Intel Xeon).", "r²SCAN single point with electric field gradients on a coarser k-mesh as a check (12 atoms, 384 k-points): 84 s on 4 vCPUs (Intel Xeon).", "r²SCAN single point (12 atoms, 384 k-points): 33 s on 16 vCPUs (Intel Xeon).", "Together these used 36 vCPU-minutes."]}}